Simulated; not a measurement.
{"property": "migration barrier of a dopant or an impurity", "host": "Ge", "host_structure": "diamond-cubic", "guest": "F", "defect": "interstitial F", "charge": -1, "unpaired_electrons": 0, "choice_of_charge": "A rough first look in r²SCAN tried the charges +1 and −1. This one was taken as the lowest of those over part of the gap. It needn't be the stable one at a given Fermi level.", "definition": "The highest point of the lowest path that was found on which the guest can travel without end in at least one direction, counted from the defect's lowest form (a form is a relaxed local minimum), at a fixed charge and spin. As for diffusion in equilibrium, the path needn't pass through that form, though a guest that starts there has to get out of it first. The guest may take a host atom's site while that atom stays beside it (within 3.3 Å for the lowest form, unless the path has a lower one, and about 4.7 Å on the way, or 0.3 Å more in the larger cell). It leaves out the energy to form the defect, and any trapping at others.", "method": "Plane-wave PAW DFT in our DFT code, on the host's r²SCAN lattice, with the supercell fixed and all atoms free. Forms were relaxed from many starts and joined by climbing-image elastic bands, in r²SCAN at 420 eV, in 64 sites with 2×2×2 k-points. The search then went on from its low forms and hops in 216 sites with one mean-value k-point. In all it took 30 relaxations and 9 bands in r²SCAN. r²SCAN's barrier is from single points on the deciding structures, at 520 eV with 2×2×2 k-points. HSE06's adds to each of those the change from r²SCAN to HSE06 in the 64-site cell, where both relaxed the forms and the bands. HSE06 had no search of its own. The barrier has no spin polarisation. Single points at 420 eV, with the searches' k-points, then tested the lowest form and the highest saddle against r²SCAN's triplet and, if that lay under 2.5 eV above, against a start with opposite spins. Warnings about magnetism can come from those. A charged cell has a uniform background, and no correction, which would nearly cancel in a barrier. There is no zero-point, thermal, spin–orbit or added dispersion term.", "known_errors": "Against measured barriers of interstitials, r²SCAN missed 13 in covalent semiconductors, mostly silicon, by 0.11 eV on average (at worst 0.75 too low); 5 of H, Li and He in TiO₂, SnO₂ and In₂O₃ by 0.42 eV on average (at worst 1.15 too low); and 10 loosely measured ones, most in nitrides, by 0.43 eV on average (at worst 1.15 too low). HSE06 did about as well. None was of a halogen or in HfO₂, ZrO₂ or Al₂O₃, and a measured barrier can include trapping or be along a harder direction. The search can miss a lower form or path. A second one, with other random starts and twice the effort, moved 3 of 97 barriers by over 0.1 eV. VASP, on the same structures, came within 0.02 eV of 18 r²SCAN barriers of closed-shell defects in hosts with a gap, on average, and 0.11 at worst.", "migration_barrier_eV": {"r2SCAN": 0.66, "HSE06": 0.66}, "r2SCAN_barrier_is_for_travel": "in all three dimensions", "directions": {"about": "These are r²SCAN's as relaxed, and those by extent count from form A. Directions and planes are in the conventional cell, and stand for their equivalents, which together may span more dimensions than one path does. All but the lowest had a lighter search, and so are upper bounds.", "r2SCAN_barriers_by_extent_of_travel_eV": {"in all three dimensions": 0.66}}, "path": {"about": "Structures and energies here are r²SCAN's as relaxed, before the final single points, and energies count from form A. A letter stands for all of a form's copies by symmetry, and a hop may be taken either way. Up to five of the lowest forms are listed, with those on the path. Other atoms than those named may lie well off their sites.", "forms": {"A": {"r2SCAN_energy_eV": 0.0, "is": "F between the sites. Nearest to the guest are 4 Ge at 2.41 to 2.45 Å and 6 Ge at 2.86 to 2.87 Å."}, "B": {"r2SCAN_energy_eV": 1.11, "is": "F between the sites. Nearest to the guest are 2 Ge at 1.90 to 1.91 Å."}}, "hops": [{"hop": 1, "between": ["A", "A"], "largest_moves": "F by 2.5 Å", "r2SCAN_energies_along_it_eV": [0.0, 0.31, 0.66, 0.49, 0.13, 0.0], "is_the_highest": true}], "a_sequence_of_hops_that_repeats": [1], "at_the_highest_saddle": "Nearest to the guest are 6 Ge at 2.40 to 2.41 Å."}, "r2SCAN_as_relaxed_by_sites_in_the_supercell_eV": {"64": 0.68, "216": 0.66, "64, for the larger cell's form and saddle": 0.68}, "structures": {"about": "The cells are the host's r²SCAN ones. The atoms are those within 4.5 Å of the guest, in Å from it, as r²SCAN relaxed them. The saddle needn't lie beside the lowest form.", "space_group": "Fd-3m (227)", "conventional_cell_ang": [[5.675, 0.0, 0.0], [0.0, 5.675, 0.0], [0.0, 0.0, 5.675]], "supercell_ang": [[0.0, -17.025, 0.0], [-17.025, 0.0, 0.0], [0.0, 0.0, -17.025]], "lowest_form": ["F 0.00 0.00 0.00", "Ge -1.39 1.39 -1.39", "Ge 1.40 -1.41 -1.39", "Ge 1.41 1.39 1.41", "Ge -1.40 -1.42 1.42", "Ge 0.01 2.86 0.01", "Ge 0.00 -0.01 -2.86", "Ge -2.86 -0.01 0.01", "Ge 2.87 -0.01 0.01", "Ge 0.00 -0.01 2.87", "Ge 0.00 -2.87 0.01"], "highest_saddle": ["F 0.00 0.00 0.00", "Ge -0.75 0.75 -2.15", "Ge 0.75 -0.75 2.15", "Ge 0.75 2.16 -0.75", "Ge -0.75 -2.16 0.75", "Ge -2.16 -0.75 -0.75", "Ge 2.16 0.75 0.75", "Ge -2.10 2.10 2.09", "Ge 2.10 -2.10 -2.09", "Ge -3.54 0.68 0.68", "Ge -0.68 3.54 0.69", "Ge 3.54 -0.68 -0.69", "Ge 0.68 -3.54 -0.69", "Ge -0.68 0.68 3.54", "Ge 0.68 -0.68 -3.54"]}, "warnings_in_any_run_including_those_set_aside": {"cutoff_below_recommended": "The cutoff of 420 eV is below the recommended 500 eV.", "lost_moment": "An atom or the cell lost its initial magnetic moment."}, "run_times": ["a first look at one charge, with several r²SCAN relaxations side by side, in our DFT code (65 atoms): 369 s on 16 vCPUs (AMD EPYC).", "a stretch of the search, which is many r²SCAN relaxations and elastic bands, in our DFT code (65 atoms): 4,385 s on 16 vCPUs (AMD EPYC).", "r²SCAN single point, in our DFT code, 2 runs (65 atoms): 85 to 89 s each on 16 vCPUs (AMD EPYC).", "a stretch of the search, which is many r²SCAN relaxations and elastic bands, in our DFT code (217 atoms): 1,876 s on 32 vCPUs (AMD EPYC).", "r²SCAN single point, at the higher cutoff and on the finer mesh, in our DFT code, 2 runs (217 atoms): 545 to 569 s each on 16 vCPUs (AMD EPYC).", "relaxations in r²SCAN and then in HSE06, in our DFT code (65 atoms): 270 s on 16 vCPUs (AMD EPYC).", "elastic bands in r²SCAN and then in HSE06, with their ends' relaxations, in our DFT code (65 atoms): 1,365 s on 16 vCPUs (AMD EPYC).", "HSE06 single point, in our DFT code (65 atoms): 245 s on 16 vCPUs (AMD EPYC).", "r²SCAN single points that test a closed shell against spin-polarised states, in our DFT code (217 atoms): 686 s on 32 vCPUs (AMD EPYC).", "r²SCAN and HSE06 single points that test a closed shell against spin-polarised states, in our DFT code, 2 runs (65 atoms): 1,410 to 1,664 s each on 16 vCPUs (AMD EPYC)."]}